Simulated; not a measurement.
{"material": "amorphous Si₄₇Al₃₂B₂₁ oxynitride with 5% N", "family": "silicate glasses and oxynitrides", "design": {"base": "Si", "second": "B", "second_percent": 21, "third": "Al", "third_percent": 32, "fourth": null, "fourth_percent": 0, "nitrogen": 5}, "nominal_atomic_percent": {"Al": 11.88, "B": 7.8, "N": 3.14, "O": 59.72, "Si": 17.45}, "method": "One cell of this glass, which learned potentials quenched from the melt and DFT then relaxed. One cell's values scatter about the glass's. Springs kept the hot anions from pairing. So fast a quench leaves more disorder than a real glass has, and the composition may really crystallise or unmix. VASP then calculated the cells in r²SCAN+rVV10 at one k-point, without spin. A cell counts as relaxed if no force is over 0.15 eV/Å. A learned potential proposes how the ions follow a strain or a field, and directions in which it slides are pinned. That can leave one cell's modulus a fifth too high. The moduli are Voigt's averages, an upper bound. Neighbours are counted within 1.32 times the cation's usual distance to its three nearest anions, and their means are over the cations. The mean bond length averages each kind of bond's median. The formation energy is from the elements' crystals and molecules, whose runs had their own cutoff and k-meshes, with no correction. The electrons' responses are plain r²SCAN's. The spectrum is of independent electrons on a finer mesh, with the empty bands raised by HSE06's shift. Tauc's line is fitted where α is 30,000 to 200,000 per cm, and no gap is given where it ends well below the cells' lowest transitions. The index is at 633 nm, from ε∞ in a finite field, with that spectrum's dispersion.", "check_against_measurements": {"summary": "Against measurements on dense films and bulk glasses of oxides and oxynitrides, this method's mean error, and its root-mean-square error in a change, were: density 1% low and 5% (45 cases); Young's modulus 18% low and 21% (29 cases); index 1% high and 3% (34 cases); dielectric constant κ 3% low and 37% (76 cases); Tauc gap 13% low and 23% (31 cases, and 1 with no value). Over amorphous materials of all sorts, they were 1% high and 2% for 50 bond lengths, and 1% high and 13% for 53 coordination numbers. No formation energy or thermal conductivity was compared.", "properties": {"density": {"bar": "met", "least_change_taken_as_resolved": "12%"}, "Young's modulus": {"bar": "missed, with an error in a change of 21% (23% among films), against a bar of 11% and 64% for predicting no change", "least_change_taken_as_resolved": "26%"}, "refractive index": {"bar": "missed, with an error in a change of 4.1% among films, against a bar of 3.5% and 19% for predicting no change", "least_change_taken_as_resolved": "7%"}, "dielectric constant κ": {"bar": "missed, with an error in a change of 37% (45% among films), against a bar of 15% and 90% for predicting no change", "least_change_taken_as_resolved": "57%"}, "Tauc gap": {"bar": "missed, with an error in a change of 23%, against a bar of 9% and 39% for predicting no change", "least_change_taken_as_resolved": "26%"}, "mean bond length": {"bar": "missed, with an error in a change of 2.7% among films, against a bar of 2% and 22% for predicting no change", "least_change_taken_as_resolved": "4%"}, "mean coordination number": {"bar": "missed, with an error in a change of 13% (15% among films), against a bar of 10% and 69% for predicting no change", "least_change_taken_as_resolved": "17%"}}}, "atoms_in_the_cell": {"Al": 12, "B": 7, "N": 3, "O": 58, "Si": 17}, "density_g_per_cm3": 2.386, "youngs_modulus_gpa": 82.283, "mean_coordination": 3.861, "mean_bond_length_angstrom": 1.64, "formation_energy_ev_per_atom": -2.813, "static_dielectric_constant": 4.61, "refractive_index": 1.537, "tauc_gap_ev": 6.269, "bulk_modulus_gpa": 60.339, "shear_modulus_gpa": 32.326, "electronic_dielectric_constant": 2.333, "hse06_gap_between_levels_at_gamma_ev": 5.792, "failures": [], "structure_from_the_learned_potential": {"cubic_cell_side_angstrom": 10.886, "positions_angstrom": {"Al": [[3.39, 4.362, 2.896], [5.206, 0.874, 5.695], [2.782, 7.351, 9.111], [9.939, 3.007, 7.994], [0.667, 4.981, 4.519], [1.185, 0.609, 1.817], [1.923, 3.69, 7.417], [10.244, 7.725, 5.665], [0.585, 5.464, 9.599], [1.564, 6.484, 6.527], [4.829, 3.936, 0.697], [8.134, 10.06, 4.501]], "B": [[9.497, 1.181, 6.186], [6.834, 8.731, 10.603], [0.847, 5.028, 1.654], [5.163, 10.005, 1.158], [8.67, 0.829, 8.397], [5.162, 5.728, 4.369], [2.894, 5.661, 0.407]], "N": [[1.485, 5.207, 0.396], [6.482, 9.845, 0.605], [1.555, 8.564, 9.643]], "O": [[6.432, 8.052, 7.231], [3.663, 0.393, 6.412], [0.392, 1.408, 0.498], [1.716, 6.146, 8.319], [10.465, 8.538, 0.572], [5.471, 5.81, 8.538], [8.433, 6.216, 3.353], [8.967, 0.34, 7.152], [0.054, 10.811, 2.919], [7.928, 10.318, 2.841], [9.867, 9.245, 4.814], [2.492, 1.264, 2.715], [10.088, 6.549, 9.72], [3.8, 5.262, 1.452], [5.814, 3.213, 8.714], [2.844, 8.819, 3.631], [4.232, 2.934, 2.089], [8.827, 6.766, 5.922], [9.79, 1.39, 9.111], [4.679, 6.917, 3.821], [4.412, 4.62, 4.253], [3.562, 4.18, 7.592], [6.281, 1.99, 6.48], [6.404, 5.757, 4.988], [4.668, 0.344, 1.522], [8.102, 8.24, 10.539], [10.029, 4.278, 4.259], [1.611, 4.717, 2.929], [10.156, 2.289, 6.418], [9.976, 9.14, 8.918], [8.979, 2.806, 0.218], [8.955, 0.144, 0.419], [3.999, 7.977, 8.106], [1.927, 9.955, 1.187], [6.709, 10.416, 5.647], [7.241, 8.276, 4.692], [9.362, 0.655, 4.883], [1.369, 10.429, 7.798], [6.52, 3.94, 0.593], [7.405, 1.085, 8.768], [8.206, 3.718, 2.524], [2.968, 7.086, 5.77], [0.495, 8.056, 7.022], [1.957, 7.658, 1.443], [10.38, 5.157, 1.832], [4.699, 8.977, 5.388], [4.874, 1.188, 4.023], [4.383, 8.894, 1.414], [8.262, 3.356, 7.878], [3.977, 4.01, 10.118], [0.396, 3.962, 8.585], [3.43, 6.539, 10.451], [1.774, 2.01, 7.175], [1.133, 0.097, 5.366], [7.095, 1.536, 1.527], [1.44, 4.696, 6.049], [0.524, 6.685, 4.93], [5.901, 8.146, 9.822]], "Si": [[4.096, 1.365, 2.657], [7.638, 0.003, 1.381], [6.202, 8.871, 5.873], [6.916, 2.461, 7.87], [10.755, 10.651, 4.462], [9.624, 8.037, 10.122], [2.085, 0.533, 6.69], [7.665, 3.014, 1.183], [3.721, 7.913, 4.683], [5.46, 7.432, 8.435], [0.625, 9.11, 8.323], [1.159, 8.628, 0.367], [7.742, 6.648, 4.756], [9.248, 4.834, 2.991], [4.684, 4.356, 8.7], [9.795, 1.436, 10.812], [2.909, 8.827, 2.037]]}}, "structure_relaxed_by_dft": {"cubic_cell_side_angstrom": 10.872, "positions_angstrom": {"Al": [[3.376, 4.342, 2.897], [5.216, 0.868, 5.685], [2.781, 7.336, 9.089], [9.927, 3.002, 7.993], [0.657, 4.964, 4.518], [1.196, 0.617, 1.807], [1.923, 3.692, 7.419], [10.229, 7.726, 5.662], [0.578, 5.454, 9.591], [1.548, 6.472, 6.518], [4.822, 3.94, 0.699], [8.127, 10.052, 4.49]], "B": [[9.49, 1.178, 6.173], [6.818, 8.72, 10.597], [0.836, 5.013, 1.65], [5.157, 10.0, 1.15], [8.672, 0.794, 8.38], [5.144, 5.721, 4.376], [2.883, 5.649, 0.407]], "N": [[1.479, 5.193, 0.397], [6.474, 9.842, 0.595], [1.561, 8.559, 9.632]], "O": [[6.443, 8.05, 7.236], [3.669, 0.385, 6.399], [0.408, 1.416, 0.486], [1.699, 6.141, 8.307], [10.453, 8.531, 0.576], [5.489, 5.793, 8.53], [8.423, 6.208, 3.363], [8.975, 0.313, 7.133], [0.059, 10.808, 2.902], [7.925, 10.3, 2.83], [9.861, 9.243, 4.81], [2.49, 1.285, 2.716], [10.077, 6.541, 9.71], [3.788, 5.253, 1.458], [5.791, 3.186, 8.709], [2.843, 8.829, 3.632], [4.241, 2.935, 2.088], [8.814, 6.765, 5.937], [9.79, 1.38, 9.091], [4.661, 6.909, 3.814], [4.394, 4.61, 4.257], [3.557, 4.201, 7.582], [6.282, 1.986, 6.472], [6.384, 5.768, 5.003], [4.654, 0.349, 1.513], [8.086, 8.227, 10.52], [10.011, 4.249, 4.257], [1.599, 4.696, 2.928], [10.14, 2.289, 6.418], [9.961, 9.144, 8.915], [8.976, 2.804, 0.208], [8.956, 0.137, 0.405], [4.0, 7.947, 8.08], [1.925, 9.944, 1.189], [6.705, 10.413, 5.64], [7.242, 8.275, 4.692], [9.349, 0.666, 4.861], [1.363, 10.419, 7.774], [6.51, 3.935, 0.569], [7.407, 1.065, 8.748], [8.183, 3.717, 2.514], [2.946, 7.086, 5.762], [0.488, 8.045, 7.02], [1.962, 7.642, 1.442], [10.359, 5.157, 1.837], [4.703, 8.961, 5.391], [4.883, 1.178, 4.015], [4.38, 8.886, 1.411], [8.25, 3.349, 7.892], [3.962, 4.01, 10.11], [0.398, 3.953, 8.581], [3.417, 6.531, 10.436], [1.783, 2.016, 7.165], [1.137, 0.114, 5.348], [7.092, 1.532, 1.514], [1.425, 4.685, 6.049], [0.505, 6.668, 4.925], [5.878, 8.135, 9.821]], "Si": [[4.1, 1.367, 2.653], [7.636, 10.871, 1.369], [6.205, 8.866, 5.878], [6.907, 2.448, 7.87], [10.744, 10.651, 4.446], [9.606, 8.03, 10.112], [2.089, 0.539, 6.675], [7.656, 3.012, 1.168], [3.713, 7.911, 4.682], [5.464, 7.418, 8.432], [0.623, 9.106, 8.317], [1.16, 8.617, 0.368], [7.73, 6.643, 4.765], [9.229, 4.822, 2.992], [4.683, 4.35, 8.693], [9.793, 1.432, 10.789], [2.91, 8.816, 2.037]]}}, "run_times": ["melt and quench on the learned potential PET-MAD-S 1.6 (with VASP's single points, to correct its pressure), 6 runs (97 atoms): 5,519 to 5,736 s each on 4 vCPUs (AMD EPYC).", "r²SCAN+rVV10 relaxation in VASP, 6 runs (97 atoms): 286 to 665 s each on 16 vCPUs (AMD EPYC).", "r²SCAN response to a field in VASP, 4 runs (97 atoms): 571 to 1,305 s each on 16 vCPUs (AMD EPYC, Intel Xeon).", "r²SCAN+rVV10 force constants in VASP, 4 runs (97 atoms): 421 to 651 s each on 16 vCPUs (AMD EPYC).", "r²SCAN+rVV10 elastic constants in VASP, 6 runs (97 atoms): 509 to 1,043 s each on 16 vCPUs (AMD EPYC, Intel Xeon).", "HSE06 levels in VASP, 4 runs (97 atoms): 63 to 171 s each on 16 vCPUs (AMD EPYC, Intel Xeon).", "r²SCAN optical spectrum in VASP, 4 runs (97 atoms): 450 to 712 s each on 16 vCPUs (AMD EPYC).", "r²SCAN response to a field in VASP (again, by damped steps, as the Born charges had missed their sum rule), 2 runs (97 atoms): 2,014 to 2,084 s each on 16 vCPUs (AMD EPYC)."]}